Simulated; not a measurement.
{"formula": "Ca2MgGeN", "space_group": "P4/mmm", "property": "plasma frequency and Fermi velocity", "method": {"name": "r²SCAN", "program": "The DFT code and BoltzTraP2 26.3.1", "known_error": "In our tests on 28 metals, its plasma frequencies missed the measured ones by 13% in the median and were mostly too high, most of all in the magnets Fe and FeSn, at 1.7 and 2.6 times the measured."}, "notes": ["BoltzTraP2 interpolated the bands from 205 irreducible k-points. The sums over the Fermi surface are at 300 K, without spin–orbit coupling. The plasma frequency is Drude's, unscreened. All electrons are taken to have one mean free path λ, which isn't calculated. Correlations that make electrons heavier are left out."], "structure": {"cell": {"a": 4.927, "c": 4.068}, "sites": [["Ca", "2e", 0, 0.5, 0.5], ["Mg", "1a", 0, 0, 0], ["Ge", "1c", 0.5, 0.5, 0], ["N", "1b", 0, 0, 0.5]], "relaxed_in": "r²SCAN", "starting_structure": "a calculated one from the Alexandria database"}, "values": {"plasma_frequency_eV": 3.26, "rms_fermi_velocity_1e5_m_per_s": 4.82, "resistivity_times_mean_free_path_1e-16_ohm_m2": 24.4, "lowest_plasma_frequency_eV": 2.18, "highest_plasma_frequency_eV": 4.73, "resistivity_times_mean_free_path_along_best_axis_1e-16_ohm_m2": 12.7, "resistivity_times_mean_free_path_along_worst_axis_1e-16_ohm_m2": 45.3}, "ground_state": {"method": "r²SCAN", "program": "dft", "energy_above_hull_meV_per_atom": 79, "magnetic_order": "none"}, "notes_on_the_results": {"notes": ["The plasma frequency is 2.18 eV in the ab plane and 4.73 along c, with a root mean square of 3.26. On their own k-mesh, these sums have 0.35 states per eV and atom at the Fermi level.", "The resistivity times λ is 45.3 × 10⁻¹⁶ Ω m² in the ab plane and 12.7 along c, with a harmonic mean of 24.4."]}, "run_times": {"this_property": ["r²SCAN single point with band energies, 3 runs (5 atoms, 432 k-points): from 9 s (bands at 90 k-points) to 13 s (bands at 205 k-points) on 4 vCPUs (AMD EPYC), summing to 33 s.", "BoltzTraP2, band interpolation and Boltzmann transport, 2 runs (5 atoms, 3 bands): 3 s (205 irreducible k-points) and 4 s (90 irreducible k-points) on 4 vCPUs (AMD EPYC).", "Together these used 2.7 vCPU-minutes."]}}